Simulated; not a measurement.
{"formula": "BaAgNbSe4", "space_group": "P2_1/m", "property": "orbital make-up of the electronic states", "method": {"name": "r²SCAN+rVV10, with Löwdin's projections of the states", "program": "our DFT code", "known_error": "In our tests on 61 crystals, our DFT code and VASP agreed within 0.05 eV on a centre and 1 point on a share nine times in ten, but another choice of orbitals often changes a share by 10 to 60% of itself, and typically moves a centre by 0.1 eV, or by 0.3 for an early metal's d and 0.7 for a metal's p."}, "notes": ["Our DFT code projects the states on free atoms' orbitals, made orthogonal by Löwdin's method, and our own script averages over energy, so counts and shares are approximate.", "A shell's centre is the mean energy of the middle 80% of its filled states, over all its element's atoms, and its marks are the means around their 10% and 90% points. Its count includes its share of the bonds, so a formally empty shell has one too.", "Energies are from the valence-band top, and states are counted down to −12 eV, or −17 for Ba 5p, Nb 4d and Se 4p. A shell may have gaps between its marks, so its centre is a mean and needn't be a level. Weight in a distant band can pull a mark far out, and the centre too.", "The shares of the highest filled and the lowest empty state are means over any states that are degenerate with them. Those within 0.3 eV can differ, since a flatter band nearby can outweigh that state.", "The rest of the states lies in shells that aren't named, such as most elements' outer s, or in no orbital, as between the atoms. Most metals' empty p shells aren't projected on, so their neighbours' counts and shares take in part of that weight.", "The empty d shell of Ba is projected on for the shares, and not for the counts.", "The d shell of Ba is wide enough to take in part of the neighbours' states, so its weight in the filled states can be too high.", "These states are calculated without spin–orbit coupling, which would split Ba 5p and Se 4p.", "The remaining notes are on the crystal's structure and ground state.", "r²SCAN+rVV10 puts Cu's and Ag's filled d levels too high, so such a compound's gap is typically 0.6 to 1.1 eV too narrow, and can close."], "values": {"filled_shells": {"Ag 4d": {"electrons_per_atom": 9.8, "centre_eV": -3.51, "lower_mark_eV": -4.3, "upper_mark_eV": -1.7}, "Ba 5p": {"electrons_per_atom": 6.0, "centre_eV": -13.12, "lower_mark_eV": -13.6, "upper_mark_eV": -12.1}, "Nb 4d": {"electrons_per_atom": 4.0, "centre_eV": null, "lower_mark_eV": null, "upper_mark_eV": -1.5}, "Se 4p": {"electrons_per_atom": 4.7, "centre_eV": -2.24, "lower_mark_eV": -4.0, "upper_mark_eV": -0.5}}, "shares_within_0.3_eV_of_the_valence_band_top_percent": {"Se 4p": 83, "Ag 4d": 10, "Nb 4d": 3, "Ba 5d": 2, "the rest": 2}, "shares_within_0.3_eV_of_the_conduction_band_bottom_percent": {"Nb 4d": 59, "Se 4p": 23, "Ba 5d": 9, "Ag 4d": 1, "the rest": 8}, "shares_of_the_highest_filled_state_percent": {"Se 4p": 84, "Ag 4d": 12, "Ba 5d": 2, "the rest": 1}, "shares_of_the_lowest_empty_state_percent": {"Nb 4d": 64, "Se 4p": 19, "Ba 5d": 9, "Ag 4d": 1, "the rest": 6}}, "structure": {"cell": {"a": 6.259, "b": 7.461, "c": 8.871, "beta": 104.79}, "sites": [["Ag", "2e", 0.1966, 0.25, 0.3533], ["Ba", "2e", 0.262, 0.25, 0.9206], ["Nb", "2e", 0.6958, 0.25, 0.3109], ["Se", "2e", 0.8526, 0.25, 0.0857], ["Se", "2e", 0.9611, 0.25, 0.5576], ["Se", "4f", 0.4562, -0.0065, 0.2737]], "relaxed_in": "r²SCAN+rVV10", "starting_structure": "a calculated one from the Alexandria database"}, "ground_state": {"method": "r²SCAN+rVV10", "program": "our DFT code", "energy_above_hull_meV_per_atom": 70, "magnetic_order": "none"}, "notes_on_the_results": {"notes": ["Part of Nb 4d lies far down, among the s bands, which pull its lower mark down to −7.8 eV, and can pull its centre too, which comes out at −2.83 eV, so neither is given as a value.", "The highest energy at which Ba 5p holds most of the states is −13.03 eV, with no empty range between that and the next filled states."]}, "run_times": {"this_property": ["Our DFT code, r²SCAN+rVV10 single point with density of states, 2 runs (14 atoms, 48 k-points, 504-point k-mesh for the density of states): 55 to 61 s each on 16 vCPUs (AMD EPYC).", "Of these, the runs added for the analysis of the shells (methods run: r²SCAN+rVV10) used 16 vCPU-minutes.", "Of these, the runs added for the analysis of the band edges (methods run: r²SCAN+rVV10) used 15 vCPU-minutes.", "A calculation may also rest on runs that weren't added for it."]}}